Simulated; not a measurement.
{"material": "amorphous Y₀.₉Mg₀.₁O₁.₄₅ on 4H-SiC", "family": "amorphous insulators on GaN and silicon carbide", "design": {"channel": "4H-SiC", "host": "Y", "guest": "Mg", "share": 0.1, "nitrogen": 0}, "what": "one periodic stack of partly crystallised Y₀.₉Mg₀.₁O₁.₄₅ and 4H-SiC(0001), with two interfaces", "formula": "Mg4Y34C120H24O67Si120", "method": "Quenched from the melt with the learned potential PET-MAD, and partly relaxed in r²SCAN with the channel's inner planes held. The barriers use this stack's line-up, HSE06 edges for the channel, and dielectric-dependent PBE0 edges for the vibrating glass. The channel is two mirrored halves, whose backs are capped with hydrogen and face each other across a gap.", "check_against_measurements": {"summary": "Barriers for holes were compared with 18 photoemission values from three groups, mostly of simple oxides on GaN. A change of insulator within one group's values was 0.63 eV off, against 1.03 eV for predicting no change, but among the metal oxides alone it was hardly better than predicting no change. Barriers for electrons failed the same check (1.6 eV off, no better than no change), and oxynitrides, the interface's own dipole and the other properties are unchecked.", "properties": {"barrier for holes": {"bar": "missed, with an error in a change of 0.63 eV, where 0.5 was allowed and predicting no change gives 1.03", "least_change_taken_as_resolved": "0.65 eV"}}, "failed": {"barrier for electrons": "an error in a change of 1.63 eV, against a bar of 0.50 and 1.60 for predicting no change"}}, "known_limit": "Against 12 measured cases on GaN and SiC, ten of this method's conduction edges were within about 0.8 eV, as often high as low. MgO's was about 3 eV too low, and that of an oxide of Al and Ti 1.5 eV too high. So a change in the barrier for electrons between insulators was no better than predicting none.", "caveats": ["By our own rule, a cell is partly crystallised if its cations' strongest Bragg peak is over half a perfect crystal's. Glassy ones have 0.15 to 0.4 of it, and some lie between.", "The hybrid's gaps of these glasses can miss those of real films by about 2 eV either way. Silica's is 9.9 eV against a measured 8.9 (Afanas'ev and Stesmans, 2000), and MgO's barriers on GaN are 2.3 eV for holes and 0.1 for electrons, against a measured 1.2 and 2.8 (Supardan and colleagues, 2019)."], "quench_ps": 13.8, "partly_crystallised": true, "strongest_bragg_peak_of_the_cations": 0.544, "barriers_ev": {"electrons": 0.417, "holes": 1.971}, "r2scan_gap_at_one_k_point_ev": 1.771, "largest_force_left_ev_angstrom": 0.316, "structure_from_learned_potential": {"lattice_angstrom": [[9.228, 5.328, 0.0], [-9.228, 5.328, 0.0], [0.0, 0.0, 45.045]], "sites_fractional": [["Si", 0.0011, 0.5055, 0.6068], ["Si", 0.1668, 0.8345, 0.6103], ["Si", 0.9934, 0.9964, 0.6081], ["Si", 0.1686, 0.334, 0.6074], ["Si", 0.3346, 0.667, 0.6098], ["Si", 0.3322, 0.1663, 0.6079], ["Si", 0.4984, 0.4966, 0.6096], ["Si", 0.6686, 0.8363, 0.609], ["Si", 0.5003, 0.0037, 0.6097], ["Si", 0.6662, 0.3361, 0.6073], ["Si", 0.8307, 0.6661, 0.6108], ["Si", 0.835, 0.1704, 0.6084], ["C", 0.1704, 0.6709, 0.5948], ["C", 0.3331, 0.9998, 0.5951], ["C", 0.1637, 0.165, 0.5945], ["C", 0.3344, 0.501, 0.595], ["C", 0.4999, 0.8354, 0.5958], ["C", 0.4982, 0.3329, 0.594], ["C", 0.6653, 0.6662, 0.5958], ["C", 0.8321, 0.0023, 0.5941], ["C", 0.6668, 0.1678, 0.5948], ["C", 0.8329, 0.5034, 0.5943], ["C", 0.9982, 0.8313, 0.5957], ["C", 0.0022, 0.3362, 0.5943], ["Si", 0.1679, 0.668, 0.5527], ["Si", 0.3333, 0.9995, 0.5529], ["Si", 0.1659, 0.1662, 0.5524], ["Si", 0.3337, 0.5005, 0.5527], ["Si", 0.4998, 0.8338, 0.5531], ["Si", 0.4996, 0.3334, 0.5524], ["Si", 0.6666, 0.6664, 0.5532], ["Si", 0.8329, 0.0003, 0.5524], ["Si", 0.6663, 0.1663, 0.5526], ["Si", 0.8331, 0.5012, 0.5524], ["Si", 0.9995, 0.8324, 0.5531], ["Si", 0.0003, 0.3336, 0.5523], ["C", 0.1667, 0.5, 0.5386], ["C", 0.3333, 0.8333, 0.5386], ["C", 0.1667, 1.0, 0.5386], ["C", 0.3333, 0.3333, 0.5386], ["C", 0.5, 0.6667, 0.5386], ["C", 0.5, 0.1667, 0.5386], ["C", 0.6667, 0.5, 0.5386], ["C", 0.8333, 0.8333, 0.5386], ["C", 0.6667, 1.0, 0.5386], ["C", 0.8333, 0.3333, 0.5386], ["C", 0.0, 0.6667, 0.5386], ["C", 0.0, 0.1667, 0.5386], ["Si", 0.1667, 0.5, 0.4966], ["Si", 0.3333, 0.8333, 0.4966], ["Si", 0.1667, 1.0, 0.4966], ["Si", 0.3333, 0.3333, 0.4966], ["Si", 0.5, 0.6667, 0.4966], ["Si", 0.5, 0.1667, 0.4966], ["Si", 0.6667, 0.5, 0.4966], ["Si", 0.8333, 0.8333, 0.4966], ["Si", 0.6667, 1.0, 0.4966], ["Si", 0.8333, 0.3333, 0.4966], ["Si", 0.0, 0.6667, 0.4966], ["Si", 0.0, 0.1667, 0.4966], ["C", 0.1667, 0.6667, 0.4826], ["C", 0.3333, 0.0, 0.4826], ["C", 0.1667, 0.1667, 0.4826], ["C", 0.3333, 0.5, 0.4826], ["C", 0.5, 0.8333, 0.4826], ["C", 0.5, 0.3333, 0.4826], ["C", 0.6667, 0.6667, 0.4826], ["C", 0.8333, 0.0, 0.4826], ["C", 0.6667, 0.1667, 0.4826], ["C", 0.8333, 0.5, 0.4826], ["C", 0.0, 0.8333, 0.4826], ["C", 0.0, 0.3333, 0.4826], ["Si", 0.1667, 0.6667, 0.4407], ["Si", 0.3333, 0.0, 0.4407], ["Si", 0.1667, 0.1667, 0.4407], ["Si", 0.3333, 0.5, 0.4407], ["Si", 0.5, 0.8333, 0.4407], ["Si", 0.5, 0.3333, 0.4407], ["Si", 0.6667, 0.6667, 0.4407], ["Si", 0.8333, 0.0, 0.4407], ["Si", 0.6667, 0.1667, 0.4407], ["Si", 0.8333, 0.5, 0.4407], ["Si", 0.0, 0.8333, 0.4407], ["Si", 0.0, 0.3333, 0.4407], ["C", 1.0, 0.5, 0.4268], ["C", 0.1667, 0.8333, 0.4268], ["C", 0.0, 0.0, 0.4268], ["C", 0.1667, 0.3333, 0.4268], ["C", 0.3333, 0.6667, 0.4268], ["C", 0.3333, 0.1667, 0.4268], ["C", 0.5, 0.5, 0.4268], ["C", 0.6667, 0.8333, 0.4268], ["C", 0.5, 1.0, 0.4268], ["C", 0.6667, 0.3333, 0.4268], ["C", 0.8333, 0.6667, 0.4268], ["C", 0.8333, 0.1667, 0.4268], ["Si", 1.0, 0.5, 0.3848], ["Si", 0.1667, 0.8333, 0.3848], ["Si", 0.0, 0.0, 0.3848], ["Si", 0.1667, 0.3333, 0.3848], ["Si", 0.3333, 0.6667, 0.3848], ["Si", 0.3333, 0.1667, 0.3848], ["Si", 0.5, 0.5, 0.3848], ["Si", 0.6667, 0.8333, 0.3848], ["Si", 0.5, 1.0, 0.3848], ["Si", 0.6667, 0.3333, 0.3848], ["Si", 0.8333, 0.6667, 0.3848], ["Si", 0.8333, 0.1667, 0.3848], ["C", 0.1667, 0.6667, 0.3708], ["C", 0.3333, 0.0, 0.3708], ["C", 0.1667, 0.1667, 0.3708], ["C", 0.3333, 0.5, 0.3708], ["C", 0.5, 0.8333, 0.3708], ["C", 0.5, 0.3333, 0.3708], ["C", 0.6667, 0.6667, 0.3708], ["C", 0.8333, 0.0, 0.3708], ["C", 0.6667, 0.1667, 0.3708], ["C", 0.8333, 0.5, 0.3708], ["C", 0.0, 0.8333, 0.3708], ["C", 0.0, 0.3333, 0.3708], ["H", 0.1667, 0.6667, 0.347], ["H", 0.3333, 0.0, 0.347], ["H", 0.1667, 0.1667, 0.347], ["H", 0.3333, 0.5, 0.347], ["H", 0.5, 0.8333, 0.347], ["H", 0.5, 0.3333, 0.347], ["H", 0.6667, 0.6667, 0.347], ["H", 0.8333, 0.0, 0.347], ["H", 0.6667, 0.1667, 0.347], ["H", 0.8333, 0.5, 0.347], ["H", 0.0, 0.8333, 0.347], ["H", 0.0, 0.3333, 0.347], ["Si", 0.0042, 0.4978, 0.997], ["Si", 0.1649, 0.8316, 0.9985], ["Si", 0.9923, 0.9918, 0.0002], ["Si", 0.1676, 0.3359, 0.0009], ["Si", 0.3357, 0.671, 0.999], ["Si", 0.3289, 0.1668, 0.999], ["Si", 0.5049, 0.509, 0.0003], ["Si", 0.6636, 0.8388, 0.0011], ["Si", 0.4957, 0.0017, 0.9978], ["Si", 0.6643, 0.3332, 0.9974], ["Si", 0.8355, 0.6672, 0.0046], ["Si", 0.8379, 0.1666, 0.9987], ["C", 0.166, 0.6657, 0.0129], ["C", 0.3311, 0.0013, 0.0133], ["C", 0.1619, 0.1638, 0.0134], ["C", 0.3358, 0.5037, 0.0141], ["C", 0.4977, 0.8371, 0.0142], ["C", 0.4992, 0.3354, 0.0128], ["C", 0.6697, 0.6727, 0.0151], ["C", 0.8323, 0.0005, 0.0147], ["C", 0.6672, 0.1675, 0.0119], ["C", 0.8341, 0.4971, 0.0125], ["C", 0.0018, 0.833, 0.0152], ["C", 0.0001, 0.3339, 0.0142], ["Si", 0.1665, 0.6662, 0.055], ["Si", 0.3331, 0.0001, 0.0552], ["Si", 0.1657, 0.1659, 0.0555], ["Si", 0.3337, 0.5008, 0.0558], ["Si", 0.4992, 0.8344, 0.0557], ["Si", 0.4997, 0.3332, 0.0552], ["Si", 0.6672, 0.6678, 0.0567], ["Si", 0.8333, 0.0006, 0.056], ["Si", 0.6666, 0.1667, 0.0547], ["Si", 0.8338, 0.4989, 0.0554], ["Si", 0.0007, 0.8335, 0.0565], ["Si", 0.9999, 0.3336, 0.0556], ["C", 0.1667, 0.5, 0.0698], ["C", 0.3333, 0.8333, 0.0698], ["C", 0.1667, 1.0, 0.0698], ["C", 0.3333, 0.3333, 0.0698], ["C", 0.5, 0.6667, 0.0698], ["C", 0.5, 0.1667, 0.0698], ["C", 0.6667, 0.5, 0.0698], ["C", 0.8333, 0.8333, 0.0698], ["C", 0.6667, 1.0, 0.0698], ["C", 0.8333, 0.3333, 0.0698], ["C", 0.0, 0.6667, 0.0698], ["C", 0.0, 0.1667, 0.0698], ["Si", 0.1667, 0.5, 0.1118], ["Si", 0.3333, 0.8333, 0.1118], ["Si", 0.1667, 1.0, 0.1118], ["Si", 0.3333, 0.3333, 0.1118], ["Si", 0.5, 0.6667, 0.1118], ["Si", 0.5, 0.1667, 0.1118], ["Si", 0.6667, 0.5, 0.1118], ["Si", 0.8333, 0.8333, 0.1118], ["Si", 0.6667, 1.0, 0.1118], ["Si", 0.8333, 0.3333, 0.1118], ["Si", 0.0, 0.6667, 0.1118], ["Si", 0.0, 0.1667, 0.1118], ["C", 0.1667, 0.6667, 0.1258], ["C", 0.3333, 0.0, 0.1258], ["C", 0.1667, 0.1667, 0.1258], ["C", 0.3333, 0.5, 0.1258], ["C", 0.5, 0.8333, 0.1258], ["C", 0.5, 0.3333, 0.1258], ["C", 0.6667, 0.6667, 0.1258], ["C", 0.8333, 0.0, 0.1258], ["C", 0.6667, 0.1667, 0.1258], ["C", 0.8333, 0.5, 0.1258], ["C", 0.0, 0.8333, 0.1258], ["C", 0.0, 0.3333, 0.1258], ["Si", 0.1667, 0.6667, 0.1677], ["Si", 0.3333, 0.0, 0.1677], ["Si", 0.1667, 0.1667, 0.1677], ["Si", 0.3333, 0.5, 0.1677], ["Si", 0.5, 0.8333, 0.1677], ["Si", 0.5, 0.3333, 0.1677], ["Si", 0.6667, 0.6667, 0.1677], ["Si", 0.8333, 0.0, 0.1677], ["Si", 0.6667, 0.1667, 0.1677], ["Si", 0.8333, 0.5, 0.1677], ["Si", 0.0, 0.8333, 0.1677], ["Si", 0.0, 0.3333, 0.1677], ["C", 1.0, 0.5, 0.1815], ["C", 0.1667, 0.8333, 0.1815], ["C", 0.0, 0.0, 0.1815], ["C", 0.1667, 0.3333, 0.1815], ["C", 0.3333, 0.6667, 0.1815], ["C", 0.3333, 0.1667, 0.1815], ["C", 0.5, 0.5, 0.1815], ["C", 0.6667, 0.8333, 0.1815], ["C", 0.5, 1.0, 0.1815], ["C", 0.6667, 0.3333, 0.1815], ["C", 0.8333, 0.6667, 0.1815], ["C", 0.8333, 0.1667, 0.1815], ["Si", 1.0, 0.5, 0.2236], ["Si", 0.1667, 0.8333, 0.2236], ["Si", 0.0, 0.0, 0.2236], ["Si", 0.1667, 0.3333, 0.2236], ["Si", 0.3333, 0.6667, 0.2236], ["Si", 0.3333, 0.1667, 0.2236], ["Si", 0.5, 0.5, 0.2236], ["Si", 0.6667, 0.8333, 0.2236], ["Si", 0.5, 1.0, 0.2236], ["Si", 0.6667, 0.3333, 0.2236], ["Si", 0.8333, 0.6667, 0.2236], ["Si", 0.8333, 0.1667, 0.2236], ["C", 0.1667, 0.6667, 0.2376], ["C", 0.3333, 0.0, 0.2376], ["C", 0.1667, 0.1667, 0.2376], ["C", 0.3333, 0.5, 0.2376], ["C", 0.5, 0.8333, 0.2376], ["C", 0.5, 0.3333, 0.2376], ["C", 0.6667, 0.6667, 0.2376], ["C", 0.8333, 0.0, 0.2376], ["C", 0.6667, 0.1667, 0.2376], ["C", 0.8333, 0.5, 0.2376], ["C", 0.0, 0.8333, 0.2376], ["C", 0.0, 0.3333, 0.2376], ["H", 0.1667, 0.6667, 0.2613], ["H", 0.3333, 0.0, 0.2613], ["H", 0.1667, 0.1667, 0.2613], ["H", 0.3333, 0.5, 0.2613], ["H", 0.5, 0.8333, 0.2613], ["H", 0.5, 0.3333, 0.2613], ["H", 0.6667, 0.6667, 0.2613], ["H", 0.8333, 0.0, 0.2613], ["H", 0.6667, 0.1667, 0.2613], ["H", 0.8333, 0.5, 0.2613], ["H", 0.0, 0.8333, 0.2613], ["H", 0.0, 0.3333, 0.2613], ["O", 0.5087, 0.0453, 0.8185], ["Y", 0.1295, 0.4031, 0.7421], ["O", 0.2778, 0.0523, 0.8506], ["O", 0.3441, 0.6777, 0.963], ["Y", 0.5202, 0.2506, 0.744], ["O", 0.0773, 0.9909, 0.789], ["Y", 0.656, 0.4816, 0.6789], ["Y", 0.7674, 0.7448, 0.9425], ["O", 0.7341, 0.865, 0.907], ["O", 0.1829, 0.5121, 0.8499], ["O", 0.3211, 0.0224, 0.7531], ["Y", 0.3435, 0.502, 0.6793], ["O", 0.5554, 0.6342, 0.7938], ["O", 0.8724, 0.2396, 0.8394], ["O", 0.8553, 0.1643, 0.9628], ["O", 0.6653, 0.3432, 0.6431], ["Y", 0.0619, 0.1526, 0.9341], ["Mg", 0.995, 0.3837, 0.869], ["Y", 0.5178, 0.8442, 0.6761], ["Y", 0.5799, 0.6581, 0.7427], ["O", 0.109, 0.3973, 0.791], ["O", 0.2768, 0.3485, 0.913], ["O", 0.5334, 0.5406, 0.965], ["O", 0.0067, 0.1647, 0.748], ["Y", 0.2696, 0.2403, 0.8696], ["O", 0.1506, 0.0636, 0.698], ["Y", 0.0741, 0.58, 0.8068], ["Y", 0.0073, 0.1522, 0.805], ["O", 0.5113, 0.2258, 0.6953], ["O", 0.1265, 0.4642, 0.6944], ["Mg", 0.7736, 0.5067, 0.8782], ["O", 0.4008, 0.6691, 0.9014], ["O", 0.3114, 0.8187, 0.7005], ["Y", 0.8616, 0.5214, 0.7419], ["Mg", 0.1474, 0.1493, 0.661], ["O", 0.663, 0.3442, 0.8482], ["O", 0.1702, 0.3299, 0.6452], ["O", 0.366, 0.9057, 0.8971], ["O", 0.3522, 0.4876, 0.7305], ["O", 0.1532, 0.8313, 0.9631], ["Y", 0.6967, 0.211, 0.6765], ["O", 0.3224, 0.1711, 0.9626], ["O", 0.9603, 0.7367, 0.7106], ["O", 0.8102, 0.8695, 0.7309], ["Y", 0.5354, 0.8836, 0.9271], ["O", 0.6633, 0.3382, 0.961], ["O", 0.7912, 0.6739, 0.8538], ["Y", 0.3096, 0.0964, 0.8036], ["Y", 0.0475, 0.9727, 0.7413], ["O", 0.4897, 0.4798, 0.646], ["Y", 0.7626, 0.0494, 0.7433], ["O", 0.7247, 0.2544, 0.7515], ["O", 0.4606, 0.4726, 0.8505], ["O", 0.6569, 0.8391, 0.9651], ["Y", 0.6517, 0.507, 0.8175], ["Y", 0.7174, 0.2426, 0.8058], ["Y", 0.8063, 0.0535, 0.8724], ["O", 0.8414, 0.5015, 0.7932], ["Y", 0.3185, 0.0203, 0.6799], ["O", 0.7657, 0.0555, 0.7922], ["Y", 0.561, 0.8638, 0.8046], ["O", 0.6799, 0.8481, 0.645], ["O", 0.0059, 0.5121, 0.6426], ["O", 0.3202, 0.7179, 0.8027], ["O", 0.3181, 0.1594, 0.6439], ["O", 0.9142, 0.467, 0.896], ["Y", 0.591, 0.6681, 0.877], ["Y", 0.3126, 0.7469, 0.861], ["O", 0.2401, 0.2573, 0.8194], ["O", 0.645, 0.4909, 0.732], ["O", 0.9691, 0.9626, 0.9644], ["O", 0.8231, 0.6643, 0.6481], ["Y", 0.5113, 0.1181, 0.868], ["O", 0.5165, 0.2994, 0.7908], ["O", 0.3419, 0.6624, 0.6467], ["O", 0.6892, 0.028, 0.6976], ["O", 0.1728, 0.3417, 0.965], ["O", 0.9778, 0.0407, 0.8488], ["O", 0.6701, 0.5587, 0.9104], ["O", 0.5028, 0.0121, 0.6471], ["Y", 0.073, 0.652, 0.6819], ["O", 0.5335, 0.8464, 0.7524], ["O", 0.4269, 0.2056, 0.8998], ["O", 0.1686, 0.8346, 0.6469], ["Y", 0.2764, 0.9902, 0.9295], ["O", 0.5793, 0.6724, 0.6922], ["Y", 0.819, 0.3019, 0.9306], ["Y", 0.8376, 0.8404, 0.6801], ["Y", 0.4832, 0.3672, 0.9335], ["O", 0.4815, 0.9981, 0.9617], ["O", 0.5726, 0.8465, 0.853], ["Y", 0.221, 0.5132, 0.9307], ["O", 0.0067, 0.4827, 0.9611], ["O", 0.9744, 0.2422, 0.902], ["O", 0.0999, 0.6061, 0.7529], ["O", 0.9812, 0.9919, 0.6444], ["O", 0.8467, 0.1899, 0.6447], ["O", 0.6638, 0.1056, 0.9016], ["O", 0.1119, 0.7337, 0.8431], ["Mg", 0.0148, 0.3573, 0.6608], ["Y", 0.0331, 0.8764, 0.859], ["O", 0.106, 0.0072, 0.9036], ["Y", 0.3148, 0.8132, 0.7498], ["Y", 0.3246, 0.4891, 0.8145], ["O", 0.8401, 0.4355, 0.6953]]}, "structure_after_r2scan": {"lattice_angstrom": [[9.228, 5.328, 0.0], [-9.228, 5.328, 0.0], [0.0, 0.0, 45.045]], "sites_fractional": [["Si", 0.0016, 0.5052, 0.6069], ["Si", 0.1672, 0.8337, 0.6103], ["Si", 0.9938, 0.9965, 0.6078], ["Si", 0.1692, 0.3334, 0.6073], ["Si", 0.3343, 0.6659, 0.6096], ["Si", 0.3328, 0.1655, 0.608], ["Si", 0.4994, 0.496, 0.6094], ["Si", 0.6674, 0.8357, 0.608], ["Si", 0.501, 0.0032, 0.6096], ["Si", 0.6672, 0.3347, 0.6076], ["Si", 0.8313, 0.6671, 0.611], ["Si", 0.8359, 0.1701, 0.6081], ["C", 0.1703, 0.6702, 0.5948], ["C", 0.3335, 0.9994, 0.5952], ["C", 0.1645, 0.1646, 0.5945], ["C", 0.335, 0.5003, 0.595], ["C", 0.4992, 0.8346, 0.5955], ["C", 0.4992, 0.3321, 0.5942], ["C", 0.6657, 0.666, 0.5957], ["C", 0.8323, 0.0019, 0.5938], ["C", 0.6674, 0.1673, 0.5948], ["C", 0.8332, 0.5031, 0.5946], ["C", 0.9989, 0.8315, 0.5958], ["C", 0.0029, 0.3362, 0.5942], ["Si", 0.1679, 0.6679, 0.5528], ["Si", 0.3334, 0.9994, 0.553], ["Si", 0.166, 0.1661, 0.5525], ["Si", 0.3338, 0.5003, 0.5527], ["Si", 0.4994, 0.8336, 0.553], ["Si", 0.4997, 0.3331, 0.5525], ["Si", 0.6666, 0.6661, 0.5532], ["Si", 0.833, 0.0004, 0.5523], ["Si", 0.6664, 0.1662, 0.5527], ["Si", 0.8331, 0.5013, 0.5527], ["Si", 0.9995, 0.8322, 0.5532], ["Si", 0.0006, 0.3337, 0.5524], ["C", 0.1667, 0.5, 0.5386], ["C", 0.3333, 0.8333, 0.5386], ["C", 0.1667, 1.0, 0.5386], ["C", 0.3333, 0.3333, 0.5386], ["C", 0.5, 0.6667, 0.5386], ["C", 0.5, 0.1667, 0.5386], ["C", 0.6667, 0.5, 0.5386], ["C", 0.8333, 0.8333, 0.5386], ["C", 0.6667, 1.0, 0.5386], ["C", 0.8333, 0.3333, 0.5386], ["C", 0.0, 0.6667, 0.5386], ["C", 0.0, 0.1667, 0.5386], ["Si", 0.1667, 0.5, 0.4966], ["Si", 0.3333, 0.8333, 0.4966], ["Si", 0.1667, 1.0, 0.4966], ["Si", 0.3333, 0.3333, 0.4966], ["Si", 0.5, 0.6667, 0.4966], ["Si", 0.5, 0.1667, 0.4966], ["Si", 0.6667, 0.5, 0.4966], ["Si", 0.8333, 0.8333, 0.4966], ["Si", 0.6667, 1.0, 0.4966], ["Si", 0.8333, 0.3333, 0.4966], ["Si", 0.0, 0.6667, 0.4966], ["Si", 0.0, 0.1667, 0.4966], ["C", 0.1667, 0.6667, 0.4826], ["C", 0.3333, 0.0, 0.4826], ["C", 0.1667, 0.1667, 0.4826], ["C", 0.3333, 0.5, 0.4826], ["C", 0.5, 0.8333, 0.4826], ["C", 0.5, 0.3333, 0.4826], ["C", 0.6667, 0.6667, 0.4826], ["C", 0.8333, 0.0, 0.4826], ["C", 0.6667, 0.1667, 0.4826], ["C", 0.8333, 0.5, 0.4826], ["C", 0.0, 0.8333, 0.4826], ["C", 0.0, 0.3333, 0.4826], ["Si", 0.1667, 0.6667, 0.4407], ["Si", 0.3333, 0.0, 0.4407], ["Si", 0.1667, 0.1667, 0.4407], ["Si", 0.3333, 0.5, 0.4407], ["Si", 0.5, 0.8333, 0.4407], ["Si", 0.5, 0.3333, 0.4407], ["Si", 0.6667, 0.6667, 0.4407], ["Si", 0.8333, 0.0, 0.4407], ["Si", 0.6667, 0.1667, 0.4407], ["Si", 0.8333, 0.5, 0.4407], ["Si", 0.0, 0.8333, 0.4407], ["Si", 0.0, 0.3333, 0.4407], ["C", 1.0, 0.5, 0.4268], ["C", 0.1667, 0.8333, 0.4268], ["C", 0.0, 0.0, 0.4268], ["C", 0.1667, 0.3333, 0.4268], ["C", 0.3333, 0.6667, 0.4268], ["C", 0.3333, 0.1667, 0.4268], ["C", 0.5, 0.5, 0.4268], ["C", 0.6667, 0.8333, 0.4268], ["C", 0.5, 1.0, 0.4268], ["C", 0.6667, 0.3333, 0.4268], ["C", 0.8333, 0.6667, 0.4268], ["C", 0.8333, 0.1667, 0.4268], ["Si", 1.0, 0.5, 0.3848], ["Si", 0.1667, 0.8333, 0.3848], ["Si", 0.0, 0.0, 0.3848], ["Si", 0.1667, 0.3333, 0.3848], ["Si", 0.3333, 0.6667, 0.3848], ["Si", 0.3333, 0.1667, 0.3848], ["Si", 0.5, 0.5, 0.3848], ["Si", 0.6667, 0.8333, 0.3848], ["Si", 0.5, 1.0, 0.3848], ["Si", 0.6667, 0.3333, 0.3848], ["Si", 0.8333, 0.6667, 0.3848], ["Si", 0.8333, 0.1667, 0.3848], ["C", 0.1667, 0.6667, 0.3708], ["C", 0.3333, 0.0, 0.3708], ["C", 0.1667, 0.1667, 0.3708], ["C", 0.3333, 0.5, 0.3708], ["C", 0.5, 0.8333, 0.3708], ["C", 0.5, 0.3333, 0.3708], ["C", 0.6667, 0.6667, 0.3708], ["C", 0.8333, 0.0, 0.3708], ["C", 0.6667, 0.1667, 0.3708], ["C", 0.8333, 0.5, 0.3708], ["C", 0.0, 0.8333, 0.3708], ["C", 0.0, 0.3333, 0.3708], ["H", 0.1667, 0.6667, 0.347], ["H", 0.3333, 0.0, 0.347], ["H", 0.1667, 0.1667, 0.347], ["H", 0.3333, 0.5, 0.347], ["H", 0.5, 0.8333, 0.347], ["H", 0.5, 0.3333, 0.347], ["H", 0.6667, 0.6667, 0.347], ["H", 0.8333, 0.0, 0.347], ["H", 0.6667, 0.1667, 0.347], ["H", 0.8333, 0.5, 0.347], ["H", 0.0, 0.8333, 0.347], ["H", 0.0, 0.3333, 0.347], ["Si", 0.0049, 0.4961, 0.9971], ["Si", 0.163, 0.8278, 0.9987], ["Si", 0.9946, 0.9956, 0.0011], ["Si", 0.1654, 0.3334, 0.0011], ["Si", 0.3359, 0.6696, 0.999], ["Si", 0.328, 0.164, 0.9987], ["Si", 0.4952, 0.4997, 0.0], ["Si", 0.6673, 0.8342, 0.9993], ["Si", 0.4957, 0.9987, 0.9976], ["Si", 0.6627, 0.3299, 0.9975], ["Si", 0.8322, 0.6632, 0.0089], ["Si", 0.8357, 0.1639, 0.9987], ["C", 0.166, 0.6642, 0.013], ["C", 0.3298, 0.998, 0.0128], ["C", 0.1635, 0.1638, 0.0138], ["C", 0.332, 0.5012, 0.0144], ["C", 0.5015, 0.8351, 0.0132], ["C", 0.4978, 0.3316, 0.0127], ["C", 0.6651, 0.6655, 0.0141], ["C", 0.8311, 0.9978, 0.0145], ["C", 0.6659, 0.1654, 0.0119], ["C", 0.8338, 0.4957, 0.012], ["C", 0.9991, 0.831, 0.0149], ["C", 0.9983, 0.3314, 0.0142], ["Si", 0.167, 0.6658, 0.055], ["Si", 0.3331, 0.9996, 0.055], ["Si", 0.1661, 0.1663, 0.0557], ["Si", 0.3326, 0.5001, 0.0558], ["Si", 0.5004, 0.8345, 0.0552], ["Si", 0.4989, 0.3319, 0.0551], ["Si", 0.6659, 0.6669, 0.0568], ["Si", 0.8326, 0.0004, 0.0558], ["Si", 0.6659, 0.1659, 0.0546], ["Si", 0.8337, 0.4982, 0.0561], ["Si", 0.0007, 0.8336, 0.057], ["Si", 0.9999, 0.3332, 0.0555], ["C", 0.1667, 0.5, 0.0698], ["C", 0.3333, 0.8333, 0.0698], ["C", 0.1667, 1.0, 0.0698], ["C", 0.3333, 0.3333, 0.0698], ["C", 0.5, 0.6667, 0.0698], ["C", 0.5, 0.1667, 0.0698], ["C", 0.6667, 0.5, 0.0698], ["C", 0.8333, 0.8333, 0.0698], ["C", 0.6667, 1.0, 0.0698], ["C", 0.8333, 0.3333, 0.0698], ["C", 0.0, 0.6667, 0.0698], ["C", 0.0, 0.1667, 0.0698], ["Si", 0.1667, 0.5, 0.1118], ["Si", 0.3333, 0.8333, 0.1118], ["Si", 0.1667, 1.0, 0.1118], ["Si", 0.3333, 0.3333, 0.1118], ["Si", 0.5, 0.6667, 0.1118], ["Si", 0.5, 0.1667, 0.1118], ["Si", 0.6667, 0.5, 0.1118], ["Si", 0.8333, 0.8333, 0.1118], ["Si", 0.6667, 1.0, 0.1118], ["Si", 0.8333, 0.3333, 0.1118], ["Si", 0.0, 0.6667, 0.1118], ["Si", 0.0, 0.1667, 0.1118], ["C", 0.1667, 0.6667, 0.1258], ["C", 0.3333, 0.0, 0.1258], ["C", 0.1667, 0.1667, 0.1258], ["C", 0.3333, 0.5, 0.1258], ["C", 0.5, 0.8333, 0.1258], ["C", 0.5, 0.3333, 0.1258], ["C", 0.6667, 0.6667, 0.1258], ["C", 0.8333, 0.0, 0.1258], ["C", 0.6667, 0.1667, 0.1258], ["C", 0.8333, 0.5, 0.1258], ["C", 0.0, 0.8333, 0.1258], ["C", 0.0, 0.3333, 0.1258], ["Si", 0.1667, 0.6667, 0.1677], ["Si", 0.3333, 0.0, 0.1677], ["Si", 0.1667, 0.1667, 0.1677], ["Si", 0.3333, 0.5, 0.1677], ["Si", 0.5, 0.8333, 0.1677], ["Si", 0.5, 0.3333, 0.1677], ["Si", 0.6667, 0.6667, 0.1677], ["Si", 0.8333, 0.0, 0.1677], ["Si", 0.6667, 0.1667, 0.1677], ["Si", 0.8333, 0.5, 0.1677], ["Si", 0.0, 0.8333, 0.1677], ["Si", 0.0, 0.3333, 0.1677], ["C", 1.0, 0.5, 0.1815], ["C", 0.1667, 0.8333, 0.1815], ["C", 0.0, 0.0, 0.1815], ["C", 0.1667, 0.3333, 0.1815], ["C", 0.3333, 0.6667, 0.1815], ["C", 0.3333, 0.1667, 0.1815], ["C", 0.5, 0.5, 0.1815], ["C", 0.6667, 0.8333, 0.1815], ["C", 0.5, 1.0, 0.1815], ["C", 0.6667, 0.3333, 0.1815], ["C", 0.8333, 0.6667, 0.1815], ["C", 0.8333, 0.1667, 0.1815], ["Si", 1.0, 0.5, 0.2236], ["Si", 0.1667, 0.8333, 0.2236], ["Si", 0.0, 0.0, 0.2236], ["Si", 0.1667, 0.3333, 0.2236], ["Si", 0.3333, 0.6667, 0.2236], ["Si", 0.3333, 0.1667, 0.2236], ["Si", 0.5, 0.5, 0.2236], ["Si", 0.6667, 0.8333, 0.2236], ["Si", 0.5, 1.0, 0.2236], ["Si", 0.6667, 0.3333, 0.2236], ["Si", 0.8333, 0.6667, 0.2236], ["Si", 0.8333, 0.1667, 0.2236], ["C", 0.1667, 0.6667, 0.2376], ["C", 0.3333, 0.0, 0.2376], ["C", 0.1667, 0.1667, 0.2376], ["C", 0.3333, 0.5, 0.2376], ["C", 0.5, 0.8333, 0.2376], ["C", 0.5, 0.3333, 0.2376], ["C", 0.6667, 0.6667, 0.2376], ["C", 0.8333, 0.0, 0.2376], ["C", 0.6667, 0.1667, 0.2376], ["C", 0.8333, 0.5, 0.2376], ["C", 0.0, 0.8333, 0.2376], ["C", 0.0, 0.3333, 0.2376], ["H", 0.1667, 0.6667, 0.2613], ["H", 0.3333, 0.0, 0.2613], ["H", 0.1667, 0.1667, 0.2613], ["H", 0.3333, 0.5, 0.2613], ["H", 0.5, 0.8333, 0.2613], ["H", 0.5, 0.3333, 0.2613], ["H", 0.6667, 0.6667, 0.2613], ["H", 0.8333, 0.0, 0.2613], ["H", 0.6667, 0.1667, 0.2613], ["H", 0.8333, 0.5, 0.2613], ["H", 0.0, 0.8333, 0.2613], ["H", 0.0, 0.3333, 0.2613], ["O", 0.5149, 0.0382, 0.8203], ["Y", 0.1346, 0.395, 0.742], ["O", 0.2801, 0.0514, 0.8513], ["O", 0.3464, 0.6809, 0.9629], ["Y", 0.5278, 0.2469, 0.7441], ["O", 0.0828, 0.9843, 0.7894], ["Y", 0.6618, 0.4793, 0.6781], ["Y", 0.8297, 0.7871, 0.9358], ["O", 0.7435, 0.8699, 0.9046], ["O", 0.1929, 0.5078, 0.8493], ["O", 0.3302, 0.018, 0.7538], ["Y", 0.3465, 0.4999, 0.6788], ["O", 0.563, 0.6287, 0.7927], ["O", 0.8827, 0.2427, 0.8389], ["O", 0.8497, 0.1593, 0.9628], ["O", 0.6682, 0.3383, 0.6435], ["Y", 0.0768, 0.1569, 0.9336], ["Mg", 0.0055, 0.3825, 0.8694], ["Y", 0.5139, 0.8423, 0.6759], ["Y", 0.5857, 0.6542, 0.742], ["O", 0.1187, 0.3901, 0.7908], ["O", 0.2792, 0.3429, 0.9118], ["O", 0.4967, 0.5155, 0.9647], ["O", 0.0099, 0.1569, 0.7483], ["Y", 0.2812, 0.2491, 0.8671], ["O", 0.1553, 0.0655, 0.6983], ["Y", 0.0806, 0.5703, 0.8073], ["Y", 0.0179, 0.1499, 0.8047], ["O", 0.5159, 0.2164, 0.6957], ["O", 0.1302, 0.4613, 0.6947], ["Mg", 0.7856, 0.5081, 0.8785], ["O", 0.4096, 0.6661, 0.9018], ["O", 0.3168, 0.8177, 0.7006], ["Y", 0.8726, 0.5214, 0.742], ["Mg", 0.1482, 0.1476, 0.6611], ["O", 0.6666, 0.3416, 0.8495], ["O", 0.1717, 0.3291, 0.645], ["O", 0.3713, 0.9005, 0.8975], ["O", 0.3576, 0.4826, 0.7297], ["O", 0.1433, 0.8224, 0.9633], ["Y", 0.7017, 0.2064, 0.6771], ["O", 0.3205, 0.1665, 0.9619], ["O", 0.9937, 0.7376, 0.7169], ["O", 0.8139, 0.8606, 0.7301], ["Y", 0.5434, 0.8793, 0.9281], ["O", 0.6654, 0.3359, 0.9609], ["O", 0.7987, 0.672, 0.8533], ["Y", 0.3167, 0.089, 0.8037], ["Y", 0.0517, 0.961, 0.7411], ["O", 0.493, 0.4791, 0.6459], ["Y", 0.7682, 0.0431, 0.7433], ["O", 0.728, 0.2423, 0.7505], ["O", 0.4683, 0.4699, 0.85], ["O", 0.6743, 0.8269, 0.9631], ["Y", 0.6599, 0.5023, 0.8175], ["Y", 0.7214, 0.2361, 0.8059], ["Y", 0.8152, 0.057, 0.872], ["O", 0.8479, 0.4925, 0.7934], ["Y", 0.3189, 0.0183, 0.6799], ["O", 0.773, 0.0494, 0.7926], ["Y", 0.5665, 0.8584, 0.8041], ["O", 0.6741, 0.8471, 0.644], ["O", 0.0085, 0.512, 0.6427], ["O", 0.3261, 0.7123, 0.8016], ["O", 0.3185, 0.1576, 0.644], ["O", 0.9257, 0.4677, 0.8958], ["Y", 0.5964, 0.6633, 0.8776], ["Y", 0.3213, 0.7438, 0.8611], ["O", 0.2554, 0.257, 0.8169], ["O", 0.6533, 0.4889, 0.7307], ["O", 0.9831, 0.9754, 0.9652], ["O", 0.8223, 0.6679, 0.6485], ["Y", 0.5138, 0.1156, 0.8693], ["O", 0.5293, 0.2908, 0.7912], ["O", 0.3417, 0.6609, 0.6466], ["O", 0.7082, 0.019, 0.6957], ["O", 0.1682, 0.3364, 0.9651], ["O", 0.0048, 0.0578, 0.8513], ["O", 0.6886, 0.5664, 0.9114], ["O", 0.5047, 0.0109, 0.647], ["Y", 0.0813, 0.6522, 0.6822], ["O", 0.5382, 0.8429, 0.7519], ["O", 0.4179, 0.1947, 0.9006], ["O", 0.1703, 0.8333, 0.647], ["Y", 0.2763, 0.9793, 0.9304], ["O", 0.5787, 0.6753, 0.6917], ["Y", 0.8269, 0.3028, 0.931], ["Y", 0.8223, 0.8512, 0.6785], ["Y", 0.4951, 0.367, 0.9336], ["O", 0.4816, 0.9936, 0.9613], ["O", 0.5748, 0.8324, 0.8519], ["Y", 0.2323, 0.5123, 0.9318], ["O", 0.007, 0.4812, 0.9611], ["O", 0.9788, 0.2391, 0.9023], ["O", 0.1067, 0.5928, 0.7541], ["O", 0.9808, 0.9931, 0.6443], ["O", 0.8488, 0.1896, 0.6444], ["O", 0.6701, 0.1033, 0.9012], ["O", 0.1217, 0.7318, 0.8426], ["Mg", 0.0171, 0.357, 0.6607], ["Y", 0.0388, 0.8724, 0.8589], ["O", 0.0653, 0.945, 0.9081], ["Y", 0.3156, 0.8048, 0.7501], ["Y", 0.3353, 0.4892, 0.8132], ["O", 0.846, 0.4352, 0.695]]}, "definitions": "The barrier for holes is the channel's valence edge less the insulator's, and that for electrons is the insulator's conduction edge less the channel's. By our own rule, the glass's valence edge passes over one filled level for every 20 anions, which in oxides usually puts it 0.2 to 0.7 eV under the highest, and with nitrogen can put it further. Its conduction edge passes over up to as many empty levels that are spread over fewer than ten atoms.", "run_times": ["r²SCAN and HSE06 on the channel's crystal (8 atoms): 8 s on 16 vCPUs (Intel Xeon).", "melt, quench and vibrations of the glass with PET-MAD, 6 runs (98 atoms): 1,147 to 1,421 s each on 4 vCPUs (AMD EPYC, Intel Xeon).", "r²SCAN relaxation of the glass in the DFT code, 6 runs (98 atoms): 162 to 300 s each on 16 vCPUs (AMD EPYC, Intel Xeon).", "levels of the glass in the DFT code, once with HSE06 and twice with dielectric-dependent PBE0, 6 runs (98 atoms): 188 to 278 s each on 16 vCPUs (AMD EPYC).", "melt and quench of the insulator on the channel with PET-MAD, 10 runs (273 atoms): 613 to 1,813 s each on 16 vCPUs (AMD EPYC, Intel Xeon).", "r²SCAN relaxation of the stack in the DFT code, 10 runs (369 atoms): 160 to 442 s each on 16 vCPUs (AMD EPYC, Intel Xeon)."]}